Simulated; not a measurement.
{"material": "amorphous Si₅₈Al₃₂B₁₀ oxide", "family": "silicate glasses and oxynitrides", "design": {"base": "Si", "second": "Al", "second_percent": 32, "third": "B", "third_percent": 10, "fourth": null, "fourth_percent": 0, "nitrogen": 0}, "nominal_atomic_percent": {"Al": 11.47, "B": 3.58, "O": 64.16, "Si": 20.79}, "method": "One cell of this glass, which learned potentials quenched from the melt and DFT then relaxed. One cell's values scatter about the glass's. Springs kept the hot anions from pairing. So fast a quench leaves more disorder than a real glass has, and the composition may really crystallise or unmix. VASP then calculated the cells in r²SCAN+rVV10 at one k-point, without spin. A learned potential proposes how the ions follow a strain or a field, and directions in which it slides are pinned. That can leave one cell's modulus a fifth too high. The moduli are Voigt's averages, an upper bound. Neighbours are counted within 1.32 times the cation's usual distance to its three nearest anions, and their means are over the cations. The mean bond length averages each kind of bond's median. The formation energy is from the elements' crystals and molecules, with no correction. The electrons' responses are plain r²SCAN's. The spectrum is of independent electrons on a finer mesh, with the empty bands raised by HSE06's shift. Tauc's line is fitted where α is 30,000 to 200,000 per cm, and no gap is given where it ends well below the cells' lowest transitions. The index is at 633 nm, from ε∞ in a finite field, with that spectrum's dispersion.", "check_against_measurements": {"summary": "Against measurements on dense films and bulk glasses of oxides and oxynitrides, this method's mean error, and its root-mean-square error in a change, were: density 1% low and 5% (45 cases); Young's modulus 18% low and 21% (29 cases); index 1% high and 3% (34 cases); dielectric constant κ 3% low and 37% (76 cases); Tauc gap 13% low and 23% (31 cases, and 1 with no value). Over amorphous materials of all sorts, they were 1% high and 2% for 50 bond lengths, and 1% high and 13% for 53 coordination numbers. No formation energy or thermal conductivity was compared.", "properties": {"density": {"bar": "met", "least_change_taken_as_resolved": "12%"}, "Young's modulus": {"bar": "missed, with an error in a change of 21% (23% among films), against a bar of 11% and 64% for predicting no change", "least_change_taken_as_resolved": "26%"}, "refractive index": {"bar": "missed, with an error in a change of 4.1% among films, against a bar of 3.5% and 19% for predicting no change", "least_change_taken_as_resolved": "7%"}, "dielectric constant κ": {"bar": "missed, with an error in a change of 37% (45% among films), against a bar of 15% and 90% for predicting no change", "least_change_taken_as_resolved": "57%"}, "Tauc gap": {"bar": "missed, with an error in a change of 23%, against a bar of 9% and 39% for predicting no change", "least_change_taken_as_resolved": "26%"}, "mean bond length": {"bar": "missed, with an error in a change of 2.7% among films, against a bar of 2% and 22% for predicting no change", "least_change_taken_as_resolved": "4%"}, "mean coordination number": {"bar": "missed, with an error in a change of 13% (15% among films), against a bar of 10% and 69% for predicting no change", "least_change_taken_as_resolved": "17%"}}}, "atoms_in_the_cell": {"Al": 12, "B": 4, "O": 66, "Si": 21}, "density_g_per_cm3": 2.287, "youngs_modulus_gpa": 73.578, "mean_coordination": 3.973, "mean_bond_length_angstrom": 1.653, "formation_energy_ev_per_atom": -2.967, "static_dielectric_constant": 4.496, "refractive_index": 1.493, "tauc_gap_ev": 6.912, "bulk_modulus_gpa": 56.044, "shear_modulus_gpa": 28.715, "electronic_dielectric_constant": 2.204, "hse06_gap_between_levels_at_gamma_ev": 5.904, "failures": [], "structure_from_the_learned_potential": {"cubic_cell_side_angstrom": 11.35, "positions_angstrom": {"Al": [[6.53, 1.554, 3.275], [1.169, 4.08, 4.636], [10.962, 9.724, 3.803], [4.921, 10.673, 10.747], [8.228, 11.067, 10.588], [0.66, 2.358, 9.796], [4.745, 9.546, 8.294], [2.17, 9.746, 3.53], [6.655, 0.329, 8.473], [5.83, 7.888, 3.802], [0.924, 6.693, 3.126], [10.697, 3.753, 7.448]], "B": [[3.307, 9.829, 6.171], [6.462, 1.333, 6.051], [0.657, 11.042, 9.011], [10.49, 5.378, 5.039]], "O": [[0.544, 6.603, 1.478], [5.234, 0.44, 2.969], [11.132, 0.836, 9.147], [3.36, 9.959, 2.361], [8.165, 1.111, 3.107], [0.924, 11.091, 3.562], [10.697, 3.174, 10.468], [0.947, 3.161, 8.182], [6.503, 11.176, 10.139], [3.897, 0.397, 0.469], [2.677, 9.443, 5.1], [2.888, 7.1, 8.939], [10.011, 10.97, 7.183], [4.249, 6.965, 11.346], [7.358, 4.602, 4.875], [10.693, 1.268, 2.17], [5.879, 9.286, 4.909], [3.309, 2.102, 7.832], [10.633, 7.829, 10.666], [5.873, 4.194, 6.957], [11.061, 4.392, 5.841], [1.852, 7.934, 11.04], [6.092, 3.003, 2.492], [10.107, 8.455, 7.968], [4.227, 9.115, 9.953], [6.25, 1.552, 7.342], [10.747, 9.214, 5.43], [2.212, 5.565, 3.978], [5.802, 7.781, 2.079], [8.78, 0.311, 0.692], [0.871, 2.565, 3.874], [9.682, 10.295, 2.844], [3.728, 8.942, 7.111], [6.792, 6.425, 0.024], [4.314, 7.141, 4.173], [11.186, 5.479, 3.879], [2.091, 1.949, 10.621], [7.163, 4.986, 9.141], [8.273, 9.261, 6.175], [7.321, 7.141, 4.26], [8.403, 0.714, 8.966], [2.032, 1.477, 1.863], [7.364, 6.354, 6.841], [5.164, 6.4, 8.183], [8.991, 5.062, 10.982], [0.272, 9.868, 9.466], [4.434, 11.296, 8.882], [3.511, 11.217, 6.438], [1.862, 11.299, 8.48], [4.053, 2.981, 0.769], [0.885, 8.483, 3.343], [3.209, 6.232, 6.339], [9.808, 2.276, 7.315], [5.08, 5.248, 1.667], [7.005, 0.19, 5.543], [4.622, 4.565, 4.711], [10.082, 4.892, 8.55], [6.155, 2.296, 5.059], [5.573, 10.077, 0.895], [6.301, 10.081, 7.573], [9.466, 6.136, 5.408], [0.343, 5.568, 10.507], [6.543, 3.811, 0.025], [8.949, 9.65, 9.982], [2.252, 3.669, 5.954], [3.157, 4.606, 8.324]], "Si": [[3.249, 0.526, 7.88], [7.853, 6.114, 5.305], [9.29, 0.397, 2.214], [10.273, 8.906, 9.539], [6.439, 5.464, 7.811], [7.388, 5.063, 10.746], [0.529, 6.981, 11.292], [6.849, 9.951, 5.949], [5.504, 6.677, 1.003], [3.634, 5.883, 4.801], [9.765, 0.909, 8.089], [5.441, 3.73, 1.251], [9.801, 9.413, 6.681], [2.978, 1.792, 0.598], [2.451, 3.426, 7.494], [5.96, 3.955, 5.353], [3.591, 6.108, 7.891], [3.296, 7.751, 10.36], [0.776, 1.308, 2.896], [4.594, 10.832, 1.89], [10.339, 4.715, 10.137]]}}, "structure_relaxed_by_dft": {"cubic_cell_side_angstrom": 11.348, "positions_angstrom": {"Al": [[6.502, 1.555, 3.289], [1.174, 4.085, 4.638], [10.957, 9.724, 3.793], [4.922, 10.677, 10.748], [8.228, 11.048, 10.587], [0.661, 2.357, 9.785], [4.763, 9.534, 8.297], [2.162, 9.741, 3.524], [6.644, 0.332, 8.483], [5.835, 7.901, 3.792], [0.939, 6.692, 3.127], [10.7, 3.751, 7.447]], "B": [[3.312, 9.825, 6.163], [6.466, 1.334, 6.053], [0.672, 11.033, 9.02], [10.49, 5.373, 5.043]], "O": [[0.564, 6.584, 1.479], [5.205, 0.441, 2.987], [11.144, 0.832, 9.14], [3.337, 9.957, 2.339], [8.136, 1.108, 3.105], [0.918, 11.085, 3.558], [10.687, 3.169, 10.443], [0.95, 3.162, 8.179], [6.511, 11.141, 10.14], [3.902, 0.409, 0.466], [2.683, 9.443, 5.086], [2.881, 7.115, 8.932], [10.006, 10.959, 7.192], [4.245, 6.971, 11.339], [7.358, 4.594, 4.874], [10.671, 1.275, 2.2], [5.875, 9.286, 4.905], [3.315, 2.105, 7.833], [10.631, 7.816, 10.666], [5.855, 4.192, 6.948], [11.058, 4.375, 5.836], [1.846, 7.937, 11.041], [6.068, 3.004, 2.506], [10.112, 8.439, 7.958], [4.215, 9.127, 9.954], [6.262, 1.555, 7.346], [10.751, 9.219, 5.422], [2.22, 5.568, 3.975], [5.813, 7.795, 2.068], [8.785, 0.312, 0.686], [0.89, 2.564, 3.879], [9.664, 10.29, 2.846], [3.747, 8.945, 7.107], [6.781, 6.423, 0.004], [4.324, 7.144, 4.157], [11.202, 5.494, 3.894], [2.093, 1.951, 10.61], [7.149, 4.955, 9.136], [8.274, 9.256, 6.17], [7.311, 7.137, 4.265], [8.403, 0.703, 8.975], [2.012, 1.463, 1.847], [7.361, 6.342, 6.843], [5.165, 6.405, 8.186], [8.984, 5.064, 10.969], [0.271, 9.859, 9.469], [4.46, 11.301, 8.878], [3.506, 11.217, 6.437], [1.885, 11.281, 8.501], [4.036, 2.993, 0.78], [0.88, 8.48, 3.334], [3.223, 6.24, 6.33], [9.811, 2.275, 7.334], [5.075, 5.262, 1.669], [7.001, 0.189, 5.539], [4.617, 4.56, 4.696], [10.087, 4.906, 8.536], [6.151, 2.294, 5.055], [5.57, 10.084, 0.903], [6.307, 10.082, 7.569], [9.461, 6.125, 5.406], [0.348, 5.558, 10.501], [6.534, 3.81, 0.038], [8.951, 9.639, 9.971], [2.258, 3.68, 5.953], [3.157, 4.617, 8.325]], "Si": [[3.258, 0.526, 7.884], [7.851, 6.108, 5.306], [9.271, 0.396, 2.219], [10.275, 8.89, 9.53], [6.43, 5.454, 7.812], [7.381, 5.054, 10.739], [0.531, 6.971, 11.289], [6.851, 9.949, 5.944], [5.505, 6.686, 0.995], [3.643, 5.888, 4.79], [9.769, 0.901, 8.1], [5.43, 3.739, 1.261], [9.805, 9.406, 6.676], [2.97, 1.797, 0.596], [2.456, 3.429, 7.494], [5.954, 3.951, 5.343], [3.589, 6.119, 7.887], [3.289, 7.76, 10.358], [0.77, 1.306, 2.901], [4.58, 10.834, 1.893], [10.332, 4.716, 10.125]]}}, "run_times": ["melt and quench on the learned potential PET-MAD-S 1.6 (with VASP's single points, to correct its pressure), 5 runs (98 to 103 atoms): 6,030 to 6,583 s each on 4 vCPUs (AMD EPYC).", "r²SCAN+rVV10 relaxation in VASP, 6 runs (98 to 103 atoms): 253 to 822 s each on 16 vCPUs (AMD EPYC).", "r²SCAN response to a field in VASP, 4 runs (98 to 103 atoms): 1,237 to 1,717 s each on 16 vCPUs (AMD EPYC).", "r²SCAN+rVV10 force constants in VASP, 4 runs (98 to 103 atoms): 486 to 908 s each on 16 vCPUs (AMD EPYC).", "r²SCAN+rVV10 elastic constants in VASP, 6 runs (98 to 103 atoms): 692 to 1,243 s each on 16 vCPUs (AMD EPYC).", "HSE06 levels in VASP, 4 runs (98 to 103 atoms): 130 to 154 s each on 16 vCPUs (AMD EPYC).", "r²SCAN optical spectrum in VASP, 4 runs (98 to 103 atoms): 426 to 806 s each on 16 vCPUs (AMD EPYC, Intel Xeon).", "melt and quench on the learned potential PET-MAD-S 1.6 (98 atoms): 6,673 s on 4 vCPUs (AMD EPYC).", "r²SCAN response to a field in VASP (again, by damped steps, as the Born charges had missed their sum rule) (98 atoms): 2,227 s on 16 vCPUs (AMD EPYC)."]}